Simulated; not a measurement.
{"step": "CuO(dmap)* → CuO* + dmap*", "abbreviations": {"dmap": "1-dimethylamino-2-propoxide, C5H12NO"}, "face": "Cu(111)", "about": "Part of a network of reactions for the thermal atomic layer deposition of Cu on itself. The slab was cut from the crystal at rev-vdW-DF2's lattice (a = 3.608 Å), and is 6.2 Å thick, with its lowest 50% of atoms held. In rev-vdW-DF2's tests of this slab with Cl, CO and an adatom, a finer k-mesh than the energies' moved an energy of adsorption by up to 0.02 eV (1.4%), a wider cell (where the site was the same) by 0.03 eV (2.2%), and more held layers by 0.04 eV (3.0%), where the percentages are of those energies' mean size.", "method": "Plane-wave PAW DFT in our DFT code. rev-vdW-DF2 made the structures and vibrations, from starts that learned potentials proposed, and r²SCAN+rVV10, optB88-vdW and RPBE are single points on those structures. optB88-vdW is close kin to rev-vdW-DF2, so their agreement shows little, and RPBE has no dispersion, so it binds large fragments too weakly. A star marks what is adsorbed. Each fragment is alone in its cell on a clean face, where a film that grows is crowded and rough. Energies are electronic, with no zero-point energy unless they say so. The slab is Cu64, with its lowest 32 atoms held, in a cell of 0.90 nm² by 25 Å, with a dipole correction. Its k-mesh is 2×2 shifted for structures and 4×4 shifted for energies, which are extrapolated from a Gaussian smearing of 0.2 eV. Each energy had a search for lower electronic states. rev-vdW-DF2's also tested for a magnet, and the other methods have spin only where it found one. Wavenumbers are with the slab held still, so by the reduced mass the stretch of a bond to one of its atoms is too low, by up to about half where that atom is much the lighter. Reactants and products are each at their lowest found, and apart, from runs that aren't among those timed here. Atoms count as bonded within 1.22 times the sum of their covalent radii plus 0.1 Å, and hollows of different stacking aren't told apart.", "search": "The learned potential PET-MAD began 32 scans, and refined the lowest, which it also tried at 24 other places. Another learned potential climbed from 32 copies of the lowest tops. DFT tried 4 of the lowest paths, and a lower one may exist. Moves between sites and conformers are taken to be faster than the step. One calculator jumped between all these structures, which is the likely cause of any warning on its trajectory's energy.", "known_errors": ["Against 15 barriers of small molecules on Ru, Rh, Ir and NiAl, derived from measurements (three are those of functionals that match molecular beams, one of them RPBE), the mean absolute error was 0.41 eV (46% of the mean size) in rev-vdW-DF2, 0.50 (55%) in r²SCAN+rVV10, 0.35 (39%) in optB88-vdW and 0.16 (18%) in RPBE. On average rev-vdW-DF2 put the 7 from the gas 0.56 eV (77%) too low, the 5 splittings on the surface 0.29 eV (31%) too low and the 3 recombinations 0.28 eV (22%) too high. In rev-vdW-DF2, 29 differences between them of over 0.2 eV (0.87 on average) were 58% off, and 86% had the right sign. So rev-vdW-DF2 missed our pass mark (0.2 eV and 25%, with differences under 50% off and 85% right in sign). RPBE met it. Trends between faces are barely tested. No measured case had a halogen, a precursor or a large ligand, or was on Mo or a silicide.", "In all 26 whole reactions that were checked against tabulated enthalpies (of metal halides, carbonyls and RuO₄), all four methods put the way from the gaseous precursor to the film too far uphill, by a mean 1.6 to 1.9 eV a molecule (47% to 57% of the mean size). Their spread doesn't show this error, and how it's shared among the steps is unknown.", "A random 162 steps were searched again on PET-MAD alone, about three times as hard and from another seed. In rev-vdW-DF2 its top was over 0.1 eV lower (about 14% of a typical barrier) in 24, and that much higher in 11. Only 10 of the lower ones were converged saddles that lead to the products, and those were at most 0.5 eV lower.", "As a test of the program alone, VASP made r²SCAN+rVV10 single points on the same structures for 1099 steps of smaller fragments without spin. Its barriers differed from our DFT code's by a mean 0.004 eV (0.6% of their mean size), and by at most 0.03."], "outcome": "The top is a saddle that was converged on DFT's forces, with a negative curvature along its mode. DFT relaxations from its two sides gave the structures before and after it. Those could stop at 0.05 eV/Å, so either may be a shelf and no true minimum.", "top_above_the_reactants_eV": {"rev-vdW-DF2": 0.92, "r²SCAN+rVV10": 0.95, "optB88-vdW": 0.89, "RPBE": 0.89, "range": "0.06 eV, 7% of their mean size (0.06 eV without RPBE)"}, "reaction_energy_eV": {"rev-vdW-DF2": 0.59, "r²SCAN+rVV10": 0.58, "optB88-vdW": 0.58, "RPBE": 0.76, "range": "0.18 eV, 29% of their mean size (0.01 eV without RPBE)", "signs": "agree"}, "rates": {"about": "By transition-state theory, at kT/h over the highest in free energy of the top and the two sides, with no tunnelling, diffusion or count of equivalent paths. Where two fragments meet, a constant is per site, and is to be multiplied by both coverages. The adsorbate's atoms vibrate harmonically on a rigid slab, with imaginary modes and those under 50 cm⁻¹ raised to that, which understates the entropy of what is loosely bound.", "°C": [200, 300, 400], "forward": {"rev-vdW-DF2_zero_point_change_to_the_top_eV": -0.06, "rev-vdW-DF2_prefactor_over_the_top_at_300_°C_per_s": "8.6e+12", "log10_rate_constant_per_s": {"rev-vdW-DF2": [3.8, 5.4, 6.6], "r²SCAN+rVV10": [3.4, 5.1, 6.3], "optB88-vdW": [4.1, 5.7, 6.8], "RPBE": [4.0, 5.6, 6.7], "range": [0.7, 0.6, 0.5], "range_without_RPBE": [0.7, 0.6, 0.5]}}, "backward": {"rev-vdW-DF2_zero_point_change_to_the_top_eV": -0.04, "rev-vdW-DF2_prefactor_over_the_top_at_300_°C_per_s": "7.9e+12", "log10_rate_constant_per_s": {"rev-vdW-DF2": [9.8, 10.4, 10.8], "r²SCAN+rVV10": [9.4, 10.0, 10.5], "optB88-vdW": [10.1, 10.6, 11.0], "RPBE": [11.9, 12.1, 12.2], "range": [2.5, 2.1, 1.7], "range_without_RPBE": [0.7, 0.6, 0.5]}}}, "in_rev-vdW-DF2": {"apart": {"CuO(dmap)*": "Cu to 2 Cu; O to 3 Cu (×2)", "CuO*": "Cu to 3 Cu; O to 3 Cu", "dmap*": "O to 3 Cu; N to 1 Cu"}, "along_the_path": {"before": {"eV_against_the_top_on_the_structures_mesh": -0.86, "parting_Cu1–N12_Å": 1.96, "bonded": "Cu to 3 Cu; O to 3 Cu (×2)"}, "top": {"eV_against_the_top_on_the_structures_mesh": 0.0, "parting_Cu1–N12_Å": 2.98, "bonded": "Cu to 3 Cu; O to 3 Cu (×2)"}, "after": {"eV_against_the_top_on_the_structures_mesh": -0.13, "parting_Cu1–N12_Å": 4.38, "bonded": "Cu to 3 Cu; O to 3 Cu (×2)"}}, "at_the_top": {"bonds_to_the_slab_Å": {"Cu1–Cu(s)": [2.35, 2.36, 2.66], "O8–Cu(s)": [2.02, 2.03, 2.04], "O21–Cu(s)": [1.96, 1.98, 2.03]}, "own_bonds_Å": {"C2–C6": 1.52, "C6–O8": 1.44, "C6–C9": 1.53, "C9–N12": 1.46, "N12–C13": 1.46, "N12–C17": 1.46, "Cu1–O21": 1.99}, "bader_charge_e": -1.23, "bader_charges_e": {"Cu1": 0.33, "C2": 0.01, "C6": 0.49, "O8": -1.07, "C9": 0.33, "N12": -0.95, "C13": 0.31, "C17": 0.32, "O21": -1.01}, "work_function_eV": {"clean": 5.02, "with_it": 3.88}, "d_band_centre_of_the_bonded_atoms_when_clean_eV": -2.44, "largest_move_of_a_slab_atom_Å": 0.16, "wavenumbers_cm-1": "45i 49 60 66 83 113 121 159 172 175 208 235 257 275 277 293 337 349 362 390 406 454 516 522 821 835 898 911 1014 1032 1040 1066 1075 1106 1131 1178 1245 1261 1290 1301 1347 1357 1379 1402 1415 1421 1429 1432 1436 1439 1451 2797 2802 2826 2864 2893 2926 2944 2954 2993 2997 3002 3008", "structure_Å": "Cu1 0.00 0.00 1.82; C2 -5.38 1.74 3.27; H3 -5.47 1.61 4.36; H4 -5.69 2.76 3.01; H5 -6.08 1.04 2.78; C6 -3.96 1.47 2.80; H7 -3.67 0.44 3.07; O8 -3.89 1.56 1.36; C9 -2.98 2.47 3.42; H10 -3.15 3.44 2.93; H11 -3.21 2.59 4.50; N12 -1.57 2.11 3.24; C13 -1.18 1.01 4.12; H14 -0.12 0.75 3.94; H15 -1.80 0.12 3.95; H16 -1.26 1.29 5.20; C17 -0.70 3.26 3.44; H18 -0.76 3.64 4.48; H19 0.34 2.97 3.22; H20 -0.98 4.06 2.75; O21 1.21 1.50 1.32; Cu(s) -1.36 0.08 -0.11; Cu(s) -0.04 -2.05 0.12; Cu(s) 1.35 0.06 -0.09; Cu(s) -3.87 0.03 0.04; Cu(s) -5.19 2.39 0.04; Cu(s) -2.54 2.37 0.07; Cu(s) 2.53 2.36 0.13; Cu(s) -0.06 2.35 0.08"}}, "run_times": ["a search for a fragment's poses with the learned potential PET-MAD (85 atoms): 694 s on 16 vCPUs (AMD EPYC).", "a search for a step's saddles with the learned potential PET-MAD (85 atoms): 2,469 s on 16 vCPUs (Intel Xeon).", "rev-vdW-DF2 search for a saddle and its ends in our DFT code, with the learned potential PET-MAD choosing the steps, 2 runs (85 atoms): 1,279 to 2,199 s each on 16 vCPUs (Intel Xeon).", "rev-vdW-DF2 relaxation of a slab in our DFT code (64 atoms): 33 s on 16 vCPUs (AMD EPYC).", "rev-vdW-DF2 single point on a slab in our DFT code, with a search for lower electronic states, 3 runs (64 to 85 atoms): 22 to 346 s each on 16 vCPUs (AMD EPYC).", "r²SCAN+rVV10 single point on a slab in our DFT code, with a search for lower electronic states, 2 runs (64 to 85 atoms): 210 to 302 s each on 16 vCPUs (AMD EPYC).", "optB88-vdW single point on a slab in our DFT code, with a search for lower electronic states, 2 runs (64 to 85 atoms): 73 to 76 s each on 16 vCPUs (AMD EPYC, Intel Xeon).", "RPBE single point on a slab in our DFT code, with a search for lower electronic states, 2 runs (64 to 85 atoms): 50 to 194 s each on 16 vCPUs (AMD EPYC, Intel Xeon).", "searches for saddles and their ends with a learned potential, and not DFT (85 atoms): 30 s on one shared H100.", "rev-vdW-DF2 force constants of an adsorbate by finite differences in our DFT code, 4 runs (85 atoms): 746 to 2,228 s each on 16 vCPUs (Intel Xeon)."]}